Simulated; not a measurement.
{"formula": "CaCN2", "space_group": "Pnma", "property": "refractive index and optical absorption", "method": {"name": "r²SCAN by independent particles, moved to HSE06's gap, without excitons, local fields, phonons or spin–orbit coupling", "program": "dft", "known_error": "In our tests on 54 crystals with direct gaps over 1.2 eV, it missed the refractive index measured below the gap by 3% on average, while Abbe numbers were about a quarter too high, and absorption near the edge was often only half the measured."}, "notes": ["Local fields, which are strong in a molecule or a molecular ion, would lower the index most along its bonds, and can halve the birefringence.", "Coordinates of k are in the reciprocal axes of the conventional cell.", "The remaining notes are on the crystal's structure and ground state.", "The gap in r²SCAN is typically 20 to 30% too narrow, by our tests."], "structure": {"cell": {"a": 11.816, "b": 3.678, "c": 5.167}, "sites": [["Ca", "4c", 0.1303, 0.25, 0.0939], ["C", "4c", 0.3782, 0.25, 0.0964], ["N", "4c", 0.3236, 0.25, 0.8936], ["N", "4c", 0.4288, 0.25, 0.3036]], "relaxed_in": "r²SCAN", "starting_structure": "a calculated one from the Alexandria database"}, "values": {"refractive_index_at_long_wavelengths": 1.85, "electronic_permittivity": 3.41, "refractive_index_at_589_nm": 1.88, "refractive_index_at_589_nm_by_polarisation": {"along a": 1.83, "along b": 1.66, "along c": 2.13}, "birefringence_at_long_wavelengths": 0.434, "birefringence_at_589_nm": 0.47, "abbe_number": 34, "onset_of_direct_absorption_at_1_per_μm_eV": 5.82, "onset_above_band_gap_eV": 0.43, "onset_of_direct_absorption_at_10_per_μm_eV": 6.14, "direct_absorption_at_589_nm_per_μm": 0, "efficiency_of_an_ideal_solar_cell_0.5_μm_thick_by_direct_absorption_percent": 0.0}, "ground_state": {"method": "r²SCAN", "program": "dft", "energy_above_hull_meV_per_atom": 9, "magnetic_order": "none"}, "notes_on_the_results": {"notes": ["Every transition is moved up by 0.93 eV, which makes the least direct gap 5.53 eV, as in HSE06. The band gap in HSE06 is 5.39 eV, and without phonons nothing is absorbed between the two.", "The transition across r²SCAN's least direct gap, at the zone-boundary point k = (0, 0, 0.5), is weak: its Kane energy 2|p|²/m is 0.02 eV, as a mean over polarisations (0.00 along a, 0.06 along b and 0.00 along c). Several states lie at each end, and the Kane energy is summed over those at one end. The first transition at that point whose mean Kane energy is 1 eV or more lies 0.27 eV higher.", "Some polarisation reaches 1 per μm at 5.79 eV, and at 5.98 eV all of them do, a spread of 0.20 eV. By axis, it is first reached at 5.79 eV along a, 5.82 eV along b and 5.98 eV along c.", "Up to 13 eV, the mean ε₂, smoothed, has peaks of 5.6 at 7.0 eV and 3.4 at 11.0 eV.", "The onsets share the error of HSE06's gap. In our tests on crystals other than halides to which it gave 4 to 6 eV, HSE06 missed 14 measured band gaps by 0.4 eV on average, nearly always too narrow, and 28 edges of absorption by as much, either way.", "The remaining notes are on the crystal's structure and ground state.", "The crystal lies 9 meV per atom above another structure of this formula, a measured one (COD 1539973) in space group R-3m."]}, "run_times": {"this_property": ["HSE06 single point with band energies (16 atoms, 30 k-points, bands at 5 k-points): 19 s on 16 vCPUs (AMD EPYC).", "r²SCAN single point with independent-particle optics, 2 runs (16 atoms, 80 k-points): 16 s (1 k-point for the optics, 51 empty bands) and 3.7 min (69 empty bands) on 4 vCPUs (AMD EPYC).", "Together these used 21 vCPU-minutes."]}}